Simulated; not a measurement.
{"formula": "CdAs2", "space_group": "I4_122", "property": "core-level binding energy in X-ray photoemission", "of": {"line": "Cd 3d5/2"}, "method": {"name": "HSE06 without the valence electrons' spin–orbit coupling, with a core electron taken out of one atom in a supercell of 24 atoms, and the valence electrons relaxed (ΔSCF)", "program": "dft", "known_error": "In our tests without moments, this calculation in HSE06 put 15 measured lines of elements past Ti too low by 0.4 to 2.8 eV, so only differences between one element's crystals should be set against measurements."}, "notes": ["The hole leaves the supercell charged. The DFT code adds 0.20 eV for its periodic images, with the electrons' permittivity of 11.7 to 14.0 that it gives in r²SCAN.", "Counted from the valence band's top, an energy tells as much of that top as of the atom's charge, and a spectrum that is counted from the Fermi level would lie higher.", "The energies are the calculation's own, with no measured line to set their scale. In the supercell, the DFT code's search for a lower state of the electrons was off. Satellites, vibrations and surfaces are left out."], "caution": "The crystal's structure or ground state is in some doubt; see the notes after the results.", "values": {"binding_energy_from_the_valence_band_top_eV": 402.17, "counted_from": "the valence band's top"}, "structure": {"cell": {"a": 7.981, "c": 4.691}, "sites": [["Cd", "4a", 0, 0, 0], ["As", "8f", 0.4396, 0.25, 0.125]], "relaxed_in": "r²SCAN+rVV10", "starting_structure": "a calculated one from the Materials Project"}, "ground_state": {"method": "r²SCAN+rVV10", "program": "dft", "energy_above_hull_meV_per_atom": 0, "magnetic_order": "none"}, "notes_on_the_results": {"notes": ["The same calculation in plain r²SCAN gives 404.65 eV. Part of that difference is the core's own, and alike in all of the element's crystals.", "The remaining notes are on the crystal's structure and ground state.", "At its size, the gap in r²SCAN+rVV10 is typically 20 to 40% too narrow, by our tests, and can be under half the real one."]}, "run_times": {"this_property": ["HSE06 single point (6 atoms, 108 k-points): 33 s on 16 vCPUs (Intel Xeon).", "r²SCAN DFPT permittivity and Born charges with their ground state (6 atoms, 256 k-points, 11×11×11 k-mesh for the density and further k-points of its own for the field's response): 53 s on 16 vCPUs (AMD EPYC).", "pydefect, image-charge correction: 2 s on 4 vCPUs (AMD EPYC).", "HSE06 ΔSCF core-level binding energy from a ground state and a spin-polarised core-hole run (24 atoms, 3×3×3 k-mesh): 40 min on 16 vCPUs (Intel Xeon).", "r²SCAN+rVV10 single point (6 atoms, 108 k-points): 9 s on 4 vCPUs (AMD EPYC).", "r²SCAN single point (6 atoms, 108 k-points): 7 s on 4 vCPUs (AMD EPYC).", "r²SCAN ΔSCF core-level binding energy from a ground state and a spin-polarised core-hole run (24 atoms, 3×3×3 k-mesh): 54 s on 16 vCPUs (AMD EPYC).", "Together these used 11 vCPU-hours."]}}